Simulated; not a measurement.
{"compound": "Ti2(thd)2(OiPr)6", "formula": "C40H80O10Ti2", "g_per_mol": 816.8, "ligands_with_charges_guessed_from_their_bond_lengths": {"thd": "CC(C)(C)C(=O)C=C([O-])C(C)(C)C, bound by 2 O in the start", "OiPr": "CC(C)[O-], bound 4 by 1 O, 2 by 1 O to 2 metal atoms in the start"}, "crystal": "This packing is hypothetical. The start is the measured structure of Hf2(thd)2(OiPr)6 (at 203 K, Kirsty A. Fleeting et al., 1999, doi:10.1021/ic980690w; COD 4321860), with its Hf replaced by Ti. A real crystal of the compound, if there is one, may pack or join in another way, which would probably make it less volatile. Some of its sites were disordered, and only one of each was kept. As it's used here, it's in P-1 and is made of molecules, with 1 C40H80O10Ti2 in a primitive cell.", "method": "Plane-wave PAW DFT in VASP 6.6.1, at 520 eV, without spin–orbit coupling. rev-vdW-DF2 relaxed the crystal, with its cell and in its starting symmetry unless a mode at Γ proved clearly unstable, and the free molecule. r²SCAN-D4, r²SCAN+rVV10 and, in all but the dearest crystals, PBE0-D4 are single points on those structures. The compound is taken to stay this crystal and to evaporate whole: melting, other crystal forms, the loss of a ligand and decomposition weren't calculated, so a value doesn't show that it can be sublimed. Each molecule is in a cube that keeps it over 9 Å from its images, with a dipole correction. The crystal's k-mesh is 2×2×2 for its energies, in a primitive cell of 10.2×11.0×11.7 Å, and repeats over at least 10.5 Å for its relaxation. PBE0's exact exchange is cut off at 7 Å in both phases. No other size of molecule was tried in the vapour. Every method shares rev-vdW-DF2's harmonic vibrations. The crystal has no thermal expansion or disorder, which overstates the entropy of sublimation and the pressure. The gas is ideal, with one conformer and any mirror image. Above its melting point the real pressure is the liquid's, which is lower. The vibrations come from finite differences, of 0.007 Å in the gas and 0.015 Å in the crystal, in a cell of 132 atoms at one k-point, with Phonopy and no dipole–dipole correction. Imaginary modes count as real, and none as under 8 cm⁻¹. By our own approximation, each group that can turn has a weak further spring, so that its entropy tends to a free rotor's and doesn't grow without limit.", "known_errors": ["In a check against measurements, rev-vdW-DF2 met our marks for enthalpies and temperatures, but missed our mark for changes between like compounds. They're mostly halides, carbonyls, cyclopentadienyls and β-diketonates, with no amide or alkoxide. Some vibrations, single points and gases' shapes were redone after its first scores.", "On 69 measured crystals the enthalpy's mean error was 13% in rev-vdW-DF2, 13% in r²SCAN-D4, 19% in r²SCAN+rVV10 and 11% in PBE0-D4, with biases of +8%, +3%, +17% and +3%. Part of that is the measurements', as two of one compound differ by 13% on average, in the 39 that have several. In rev-vdW-DF2 the change between 92 like pairs was off by 14 kJ/mol (81% of its mean size), with the right sign in 40 of the 53 changes of 10 kJ/mol or more.", "On 29, the kelvins at which a measured pressure is reached were off by 8%, 12%, 8% and 12%, in that order of methods, and the pressures by a mean 1.0, 1.6, 1.0 and 1.7 powers of ten. For the 16 metal-organics, hypothetical packings included, log10 of the calculated pressure over the measured one averaged +1.2, +1.9, +0.1 and +2.4, and 9 M(acac)3's entropies of sublimation were 12 to 20% too high, which r²SCAN+rVV10's high enthalpies offset.", "Hypothetical packings were off by 24% in 25 enthalpies and 15% in 6 temperatures, in rev-vdW-DF2. The worst temperature, ZrBr4's, was off by -44%.", "A second DFT program, our DFT code, repeated 44 early crystals' static energies on the same structures. It differed by a mean 1.5% in r²SCAN+rVV10, but was always lower in rev-vdW-DF2: by 4 to 7% for compounds with carbon, and by up to 18% for halides.", "In small crystals, 680 eV (six tested) or finer grids (five) moved the static energies by 0.6% at most. Another 3 Å on the least vacuum and the mesh's least repeat (eleven) moved them by up to 0.3%, or 2% in SbI3. A larger cell for the vibrations moved six crystals' entropies by up to 1.6%, and their lowest optical modes by up to 7%, but in 39 whose first cell had forces of over 0.04 eV/Å it moved the entropy by up to 6%, and in 17 of those a low mode by 10 to 58%. ", "For a random 30 early molecules of over 35 atoms, a longer search of the gas's shapes, from another seed, gained at most 0.6 kJ/mol (0.3% of the static energy). "], "spin": {"net_unpaired_electrons": "0", "about": "No other spin of the crystal's own molecule was calculated. The monomer's spin was chosen separately."}, "sublimation": [{"change": "Ti2(thd)2(OiPr)6, crystal → Ti2(thd)2(OiPr)6, gas", "static_energy_kJ_per_mol": {"rev-vdW-DF2": 203.4, "r²SCAN-D4": 174.0, "r²SCAN+rVV10": 212.0, "PBE0-D4": 160.8, "range": "51.2 kJ/mol, 27% of their mean size"}, "enthalpy_at_298_K_kJ_per_mol": {"rev-vdW-DF2": 201.5, "r²SCAN-D4": 172.1, "r²SCAN+rVV10": 210.1, "PBE0-D4": 158.9, "range": "51.2 kJ/mol, 28% of their mean size"}, "entropy_at_298_K_and_1_bar_J_per_mol_K": 306, "zero_point_change_kJ_per_mol": -2.3}, {"change": "1/2 Ti2(thd)2(OiPr)6, crystal → TiC20H40O5 (the monomer), gas", "static_energy_kJ_per_mol": {"rev-vdW-DF2": 166.8, "r²SCAN-D4": 151.9, "r²SCAN+rVV10": 180.5, "PBE0-D4": 133.4, "range": "47.1 kJ/mol, 30% of their mean size"}, "enthalpy_at_298_K_kJ_per_mol": {"rev-vdW-DF2": 162.9, "r²SCAN-D4": 148.0, "r²SCAN+rVV10": 176.5, "PBE0-D4": 129.4, "range": "47.1 kJ/mol, 31% of their mean size"}, "entropy_at_298_K_and_1_bar_J_per_mol_K": 317, "zero_point_change_kJ_per_mol": -5.6}], "vapour_pressure_over_the_crystal": {"°C": [25, 125, 175, 225], "log10_Pa": {"r²SCAN-D4": [2.1, 4.2, 5.9], "r²SCAN+rVV10": [-9.4, -1.6, 0.9, 2.9], "PBE0-D4": [-1.1, 4.5, 6.4, 7.9]}, "K_at_which_it_is_133_Pa_(1_Torr)": {"rev-vdW-DF2": 439, "r²SCAN-D4": 399, "r²SCAN+rVV10": 477, "PBE0-D4": 348, "range": "129 K, 31% of their mean size"}, "share_of_the_molecules_there": {"Ti2(thd)2(OiPr)6": {"rev-vdW-DF2": 6.9e-06, "r²SCAN-D4": 0.00019, "r²SCAN+rVV10": 5.6e-05, "PBE0-D4": 1e-05}, "TiC20H40O5 (the monomer)": {"rev-vdW-DF2": 1.0, "r²SCAN-D4": 1.0, "r²SCAN+rVV10": 1.0, "PBE0-D4": 1.0}}}, "parts_of_the_first_static_energy_kJ_per_mol": {"parting_the_rigid_molecules_in_rev-vdW-DF2": 209.9, "their_relaxing_in_the_gas_in_rev-vdW-DF2": -6.5, "the_D4_term_of_r²SCAN-D4": 129.2, "the_D4_term_of_PBE0-D4": 196.7}, "in_rev-vdW-DF2": {"mean_bonds_Å": {"relaxed_crystal": {"Ti–O": 1.981, "Ti to Ti (bridged, and perhaps no bond)": 3.251}, "gas": {"Ti–O": 1.983, "Ti to Ti (bridged, and perhaps no bond)": 3.258}}, "crystal": {"density_g_per_cm3": 1.205, "short_contacts_between_molecules_Å": {"H···H": 2.18, "C···H": 2.96, "C···C": 3.62}, "lowest_optical_modes_at_Γ_cm-1": "34 35 48 49 49 52 53 56 56 60 61 64", "space_group": "P-1", "hall_symbol": "-P 1", "cell_Å_and_degrees": [10.176, 11.019, 11.705, 67.913, 72.861, 70.701], "fractional_sites": "Ti 0.9854 0.3860 0.1371; O 0.8445 0.2651 0.2042; O 0.8024 0.5216 0.1937; O 0.0262 0.3464 0.2908; O 0.1164 0.2393 0.0969; O 0.9184 0.4667 0.9644; C 0.6263 0.3982 0.2846; C 0.7131 0.2788 0.2598; C 0.6744 0.5164 0.2466; C 0.9287 0.2127 0.4944; C 0.1036 0.3441 0.4670; C 0.1779 0.0113 0.0910; C 0.2804 0.0763 0.2269; C 0.9332 0.3369 0.8305; C 0.7072 0.5135 0.8826; C 0.6606 0.1350 0.1674; C 0.5034 0.1702 0.3679; C 0.7533 0.0293 0.3679; C 0.4256 0.6387 0.3392; C 0.5590 0.7447 0.1255; C 0.6417 0.7120 0.3199; C 0.9810 0.3407 0.4189; C 0.1520 0.1014 0.1714; C 0.8376 0.4071 0.9266; C 0.6557 0.1548 0.2924; C 0.5731 0.6510 0.2603; H 0.5163 0.4015 0.3309; H 0.8351 0.2156 0.4637; H 0.8999 0.2027 0.5954; H 0.0131 0.1230 0.4809; H 0.1394 0.4375 0.4139; H 0.1940 0.2573 0.4571; H 0.0712 0.3379 0.5671; H 0.0819 0.0303 0.0551; H 0.2654 0.0317 0.0101; H 0.2066 0.9035 0.1460; H 0.2581 0.1474 0.2795; H 0.3744 0.0910 0.1517; H 0.3048 0.9723 0.2916; H 0.8723 0.2890 0.8036; H 0.9776 0.4096 0.7457; H 0.0216 0.2581 0.8710; H 0.6445 0.5604 0.9564; H 0.7382 0.5932 0.7970; H 0.6389 0.4668 0.8630; H 0.7698 0.1190 0.1129; H 0.5926 0.2234 0.1097; H 0.6217 0.0456 0.1868; H 0.4948 0.1862 0.4576; H 0.4696 0.0775 0.3897; H 0.4285 0.2548 0.3147; H 0.7501 0.0372 0.4600; H 0.8638 0.0158 0.3163; H 0.7181 0.9386 0.3848; H 0.4297 0.5724 0.4365; H 0.3692 0.6009 0.2976; H 0.3608 0.7395 0.3442; H 0.5027 0.7075 0.0830; H 0.6644 0.7497 0.0655; H 0.4970 0.8472 0.1278; H 0.6562 0.6461 0.4156; H 0.5724 0.8110 0.3265; H 0.7459 0.7262 0.2628; H 0.8915 0.4305 0.4262; H 0.0607 0.0820 0.2496; H 0.8021 0.3292 0.0117"}, "gas": {"Ti2(thd)2(OiPr)6": {"search": "The learned potential OrbMol-v2 relaxed 40 shaken starts, with any groups turned, and no other isomer tried. DFT relaxed the shape that it has in the crystal's start, and the potential's lowest. The first ended lower, by 0.6 kJ/mol.", "ligand_atoms_at_bonding_distance": "Ti has 6 O (×2)", "dipole_D": 0.0, "symmetry_within_0.3_Å": {"symmetry_number": 1}, "lowest_modes_cm-1": "12 20 21 26 29 35 36 39 40 42 47 47", "structure_Å": "Ti 0.773 -0.554 1.323; Ti -0.773 0.554 -1.323; O 0.213 -2.224 2.416; O -0.768 0.266 2.446; O -0.213 2.224 -2.416; O 0.768 -0.266 -2.446; O 1.894 0.081 2.621; O 2.000 -1.672 0.532; O -1.894 -0.081 -2.621; O -2.000 1.672 -0.532; O -0.746 -0.978 -0.069; O 0.746 0.978 0.069; C -1.590 -1.508 3.776; C 1.590 1.508 -3.776; C -0.681 -2.466 3.312; C -1.590 -0.173 3.319; C 0.681 2.466 -3.312; C 1.590 0.173 -3.319; C 1.946 -0.528 4.951; C 3.341 1.374 4.040; C 2.870 -3.907 0.340; C 4.325 -1.959 1.086; C -1.946 0.528 -4.951; C -3.341 -1.374 -4.040; C -2.870 3.907 -0.340; C -4.325 1.959 -1.086; C -0.910 -3.046 -1.355; C -2.933 -2.045 -0.145; C 0.910 3.046 1.355; C 2.933 2.045 0.145; C -0.895 -4.856 2.646; C -1.767 -4.170 4.892; C 0.703 -4.185 4.466; C -3.460 0.347 4.998; C -3.530 1.174 2.624; C -1.860 2.125 4.247; C 0.895 4.856 -2.646; C 1.767 4.170 -4.892; C -0.703 4.185 -4.466; C 3.460 -0.347 -4.998; C 3.530 -1.174 -2.624; C 1.860 -2.125 -4.247; C 2.025 0.606 3.931; C 2.932 -2.586 1.100; C -2.025 -0.606 -3.931; C -2.932 2.586 -1.100; C -1.424 -2.254 -0.159; C 1.424 2.254 0.159; C -0.680 -3.909 3.843; C -2.616 0.852 3.823; C 0.680 3.909 -3.843; C 2.616 -0.852 -3.823; H -2.315 -1.798 4.527; H 2.315 1.798 -4.527; H 0.972 -1.031 4.897; H 2.079 -0.133 5.971; H 2.738 -1.269 4.755; H 3.385 2.191 3.306; H 4.190 0.696 3.857; H 3.451 1.807 5.047; H 1.849 -4.318 0.372; H 3.151 -3.759 -0.715; H 3.558 -4.645 0.784; H 4.308 -0.996 1.618; H 4.660 -1.784 0.052; H 5.051 -2.622 1.582; H -0.972 1.031 -4.897; H -2.079 0.133 -5.971; H -2.738 1.269 -4.755; H -3.385 -2.191 -3.306; H -4.190 -0.696 -3.857; H -3.451 -1.807 -5.047; H -1.849 4.318 -0.372; H -3.151 3.759 0.715; H -3.558 4.645 -0.784; H -4.308 0.996 -1.618; H -4.660 1.784 -0.052; H -5.051 2.622 -1.582; H -1.341 -4.061 -1.345; H -1.180 -2.562 -2.303; H 0.186 -3.128 -1.303; H -3.230 -1.503 0.766; H -3.259 -1.464 -1.019; H -3.449 -3.020 -0.154; H 1.341 4.061 1.345; H 1.180 2.562 2.303; H -0.186 3.128 1.303; H 3.230 1.503 -0.766; H 3.259 1.464 1.019; H 3.449 3.020 0.154; H -0.118 -4.702 1.882; H -1.881 -4.690 2.181; H -0.850 -5.902 2.987; H -1.640 -3.531 5.781; H -1.707 -5.218 5.225; H -2.776 -4.006 4.485; H 0.880 -3.542 5.342; H 1.503 -4.002 3.735; H 0.759 -5.235 4.794; H -2.836 0.078 5.866; H -4.071 -0.527 4.721; H -4.152 1.143 5.316; H -4.127 0.293 2.336; H -2.933 1.482 1.753; H -4.228 1.985 2.894; H -1.188 1.922 5.097; H -2.580 2.898 4.559; H -1.260 2.516 3.415; H 0.118 4.702 -1.882; H 1.881 4.690 -2.181; H 0.850 5.902 -2.987; H 1.640 3.531 -5.781; H 1.707 5.218 -5.225; H 2.776 4.006 -4.485; H -0.880 3.542 -5.342; H -1.503 4.002 -3.735; H -0.759 5.235 -4.794; H 2.836 -0.078 -5.866; H 4.071 0.527 -4.721; H 4.152 -1.143 -5.316; H 4.127 -0.293 -2.336; H 2.933 -1.482 -1.753; H 4.228 -1.985 -2.894; H 1.188 -1.922 -5.097; H 2.580 -2.898 -4.559; H 1.260 -2.516 -3.415; H 1.180 1.304 4.113; H 2.636 -2.769 2.153; H -1.180 -1.304 -4.113; H -2.636 2.769 -2.153; H -1.139 -2.806 0.748; H 1.139 2.806 -0.748"}, "TiC20H40O5 (the monomer)": {"search": "The learned potential OrbMol-v2 relaxed 64 shaken starts, with its groups turned and its ligands swung about the metal. DFT relaxed the shape that it has in the crystal's start, and the potential's lowest. The second ended lower, by 1.1 kJ/mol.", "net_unpaired_electrons": 0, "ligand_atoms_at_bonding_distance": "Ti has 5 O", "dipole_D": 3.26, "symmetry_within_0.3_Å": {"symmetry_number": 1, "is_chiral": true}, "lowest_modes_cm-1": "11 21 23 29 30 37 40 45 52 53 59 63", "structure_Å": "Ti -0.925 -0.055 0.161; O 0.461 1.417 -0.034; O 0.559 -1.099 -0.802; O -0.760 -1.216 1.556; O -1.953 1.228 0.950; O -2.078 -0.630 -1.134; C 2.390 0.379 -0.936; C 1.687 1.480 -0.440; C 1.789 -0.885 -1.086; C -2.219 -2.692 2.770; C -0.353 -1.408 3.911; C -3.314 3.170 1.290; C -1.519 2.499 2.954; C -2.280 -3.031 -1.354; C -3.336 -1.423 -3.006; C 1.468 3.839 -1.178; C 3.772 2.919 -0.812; C 2.260 3.298 1.153; C 1.809 -2.717 -2.776; C 2.578 -3.122 -0.413; C 4.006 -1.790 -1.995; C -1.410 -1.400 2.812; C -1.939 2.538 1.486; C -2.157 -1.693 -2.077; C 2.318 2.872 -0.329; C 2.566 -2.111 -1.580; H 3.426 0.505 -1.227; H -2.966 -2.652 1.964; H -2.743 -2.853 3.726; H -1.554 -3.551 2.586; H 0.216 -0.467 3.905; H 0.351 -2.241 3.753; H -0.821 -1.526 4.901; H -3.588 3.167 0.225; H -4.075 2.601 1.845; H -3.319 4.210 1.652; H -0.533 2.021 3.060; H -2.250 1.924 3.545; H -1.460 3.517 3.370; H -1.427 -3.183 -0.676; H -2.311 -3.862 -2.077; H -3.207 -3.053 -0.757; H -3.223 -0.446 -3.497; H -4.276 -1.417 -2.433; H -3.403 -2.201 -3.783; H 0.420 3.832 -0.848; H 1.498 3.559 -2.243; H 1.861 4.863 -1.081; H 4.422 2.258 -0.218; H 4.156 3.945 -0.709; H 3.860 2.636 -1.873; H 2.857 2.618 1.782; H 1.225 3.292 1.522; H 2.668 4.315 1.264; H 2.330 -3.624 -3.123; H 1.762 -2.007 -3.617; H 0.783 -2.988 -2.493; H 1.553 -3.359 -0.095; H 3.123 -2.717 0.455; H 3.078 -4.050 -0.731; H 4.499 -2.712 -2.339; H 4.596 -1.392 -1.155; H 4.040 -1.064 -2.823; H -2.098 -0.546 2.972; H -1.185 3.122 0.919; H -1.221 -1.692 -2.671"}}}, "doubts": ["Some of these results are doubtful; see the notes after them."], "notes_on_the_results": {"doubts": ["Free TiC20H40O5 (the monomer) has 1 mode under 15 cm⁻¹ in size. Unless it's only a group's turning, such a mode swings too far in the harmonic model, and each may overstate the pressure two to four times."]}, "run_times": ["r²SCAN single point on a molecule, to choose its spin, in VASP (132 atoms): 235 s on 32 vCPUs (AMD EPYC).", "rev-vdW-DF2 relaxation of a crystal and its cell in VASP (132 atoms): 540 s on 16 vCPUs (Intel Xeon).", "rev-vdW-DF2 force constants of a crystal by finite differences in VASP, 2 runs (132 atoms): 5,100 to 6,311 s each on 16 vCPUs (AMD EPYC).", "phonons and free energies from the force constants, in Phonopy (132 atoms): 5 s on 4 vCPUs (AMD EPYC).", "single points on a crystal, up to r²SCAN+rVV10, in VASP (132 atoms): 1,664 s on 16 vCPUs (AMD EPYC).", "single points on a crystal, up to PBE0, in VASP (132 atoms): 8,593 s on 32 vCPUs (AMD EPYC).", "rev-vdW-DF2 single point on a molecule in its crystal's shape, in VASP (132 atoms): 632 s on 32 vCPUs (Intel Xeon).", "a search of a molecule's shapes, with the learned potential OrbMol-v2, 3 runs (66 to 132 atoms): 429 to 1,077 s each on 8 vCPUs (AMD EPYC, Intel Xeon).", "rev-vdW-DF2 relaxation of a molecule in VASP, 2 runs (132 atoms): 2,910 to 4,452 s each on 32 vCPUs (AMD EPYC).", "rev-vdW-DF2 force constants of a molecule by finite differences in VASP, 33 runs (132 atoms): 1,888 to 4,207 s each on 32 vCPUs (AMD EPYC, Intel Xeon).", "single points on a molecule, up to r²SCAN+rVV10, in VASP (132 atoms): 1,306 s on 32 vCPUs (AMD EPYC).", "single points on a molecule, up to PBE0, in VASP (132 atoms): 5,593 s on 32 vCPUs (AMD EPYC).", "r²SCAN single point on a molecule, to choose its spin, in VASP, 2 runs (66 atoms): 136 to 268 s each on 16 vCPUs (AMD EPYC).", "rev-vdW-DF2 relaxation of a molecule in VASP, 2 runs (66 atoms): 1,955 to 4,765 s each on 16 vCPUs (AMD EPYC).", "rev-vdW-DF2 force constants of a molecule by finite differences in VASP, 14 runs (66 atoms): 2,272 to 4,223 s each on 16 vCPUs (AMD EPYC, Intel Xeon).", "single points on a molecule, up to r²SCAN+rVV10, in VASP (66 atoms): 1,218 s on 16 vCPUs (Intel Xeon).", "single points on a molecule, up to PBE0, in VASP (66 atoms): 2,074 s on 16 vCPUs (AMD EPYC)."]}